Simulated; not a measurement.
{"formula": "La10Bi3Sb3", "space_group": "P-62m", "property": "relaxed structure and formation energy", "method": {"name": "r²SCAN+rVV10", "program": "dft", "known_error": "On compounds with a large volume per atom in our tests, it missed measured formation enthalpies by 0.06 eV per atom and volumes by 1.7% on average. Its competing phases and elements may have used any of our builds. Put on one zero, their energies agreed within 0.13 meV per atom in nine of ten, but about one magnetic run in fifty ended in another state."}, "notes": ["A learned potential took the relaxation's first steps, and DFT finished it. No distortion of lower symmetry was looked for, except any that an order of spins or orbitals brings, so the crystal may be unstable against one.", "The values with spin–orbit coupling rest on a further run, with no atom moved and the spins started along c. All the others leave it out.", "The hull is built from a list of measured and predicted phases of these elements, in the same method. Most of those were relaxed by a learned potential and then loosely by DFT, which in a few left the potential's cell as it was.", "Without spin–orbit coupling, which lowers free atoms of Tl, Pb, Bi and Po, the cohesive energy is too high.", "The states at the Fermi level are averaged over about 0.1 eV.", "A label such as La1 counts that element's sites, in the structure's order.", "The formation energy is relative to double hcp La, rhombohedral Bi and rhombohedral Sb.", "Our list of phases has no other structure of this formula, so none was compared."], "caution": "Some of these results are doubtful; see the notes after them.", "structure": {"cell": {"a": 9.614, "c": 6.67}, "sites": [["La", "3f", 0.2545, 0, 0], ["La", "3g", 0.7471, 0, 0.5], ["La", "4h", "1/3", "2/3", 0.2561], ["Bi", "3f", 0.6155, 0, 0], ["Sb", "3g", 0.3832, 0, 0.5]], "relaxed_in": "r²SCAN+rVV10", "before_relaxation": {"source": "a calculated one from the Alexandria database", "space_group": "P-62m", "cell": {"a": 9.648, "c": 6.691}, "sites": [["La", "3f", 0.2541, 0, 0], ["La", "3g", 0.7466, 0, 0.5], ["La", "4h", "1/3", "2/3", 0.2545], ["Bi", "3f", 0.6149, 0, 0], ["Sb", "3g", 0.3831, 0, 0.5]]}}, "values": {"formation_energy_eV_per_atom": -1.098, "energy_above_hull_meV_per_atom": 16, "cohesive_energy_eV_per_atom": 4.74, "band_gap_eV": 0.0, "states_at_fermi_level_per_eV_per_atom": 0.66, "unenhanced_sommerfeld_coefficient_mJ_per_K2_per_mol_of_atoms": 1.55, "density_g_per_cm3": 7.41, "volume_Å3_per_atom": 33.37, "magnetic_order": "ferromagnetic", "kind_of_order_is_decided_in_this_method": false, "net_moment_μB_per_formula_unit": 3.18, "formation_energy_with_spin_orbit_eV_per_atom": -1.09, "band_gap_with_spin_orbit_eV": 0.0, "states_at_fermi_level_with_spin_orbit_per_eV_per_atom": 0.68, "dimensions_of_bonding": 3, "is_polar": false, "nearest_neighbours_Å": {"La–La": 3.25, "La–Sb": 3.25, "La–Bi": 3.26}, "neighbours": {"La1": "3 Bi (2 at 3.26 and 1 at 3.47 Å), 2 Sb at 3.56 Å and 10 La (4 at 4.02, 4 at 4.13 and 2 at 4.24 Å)", "La2": "3 Sb (2 at 3.25 and 1 at 3.50 Å), 2 Bi at 3.57 Å and 10 La (4 at 4.00, 4 at 4.13 and 2 at 4.21 Å)", "La3": "8 La (2 at 3.25 to 3.42 and 6 at 4.00 to 4.02 Å), 3 Sb at 3.41 Å and 3 Bi at 3.44 Å", "Bi": "9 La at 3.26 to 3.57 Å", "Sb": "9 La at 3.25 to 3.56 Å"}, "lowest_mixture_of_other_formulas": [{"formula": "La2Sb", "space_group": "I4/mmm", "share_of_atoms": 0.562, "formation_energy_eV_per_atom": -1.091, "structure_is_from": "the Materials Project"}, {"formula": "LaBi", "space_group": "Fm-3m", "share_of_atoms": 0.25, "formation_energy_eV_per_atom": -1.305, "structure_is_from": "the Materials Project"}, {"formula": "La2Bi", "space_group": "I4/mmm", "share_of_atoms": 0.188, "formation_energy_eV_per_atom": -0.93, "structure_is_from": "the Materials Project"}], "energy_above_that_mixture_meV_per_atom": 16}, "notes_on_the_results": {"notes": ["The relaxed crystal is itself among the listed phases, one from Alexandria.", "The magnetic order is undecided, since the lowest states are too close to rank with confidence. DFT often gives a metal weak moments that the real one lacks, so this one's may not be real."]}, "run_times": {"relaxation_and_ground_state": ["The learned potential PET-MAD, first guess at the structure, which DFT may not use (16 atoms): 11 s on 4 vCPUs (AMD EPYC).", "r²SCAN+rVV10 single point, 2 runs (16 atoms): 31 s (96 k-points, light settings) and 98 s (36 k-points, spin-polarised) on 4 vCPUs (AMD EPYC).", "r²SCAN+rVV10 single point, 19 runs (spin-polarised): from 25 s (32 atoms, 48 k-points, light settings) to 4.0 min (32 atoms, 144 k-points) on 16 vCPUs (AMD EPYC), summing to 21 min.", "r²SCAN+rVV10 relaxation, 2 runs (16 atoms, 96 k-points, spin-polarised, 5 steps): 72 to 76 s each on 16 vCPUs (AMD EPYC).", "r²SCAN+rVV10 single point with band energies (16 atoms, 288 k-points, bands at 68 k-points, spin-polarised): 3.0 min on 16 vCPUs (AMD EPYC).", "r²SCAN+rVV10 single point with density of states (16 atoms, 45 k-points, 360-point k-mesh for the density of states, spin-polarised): 60 s on 16 vCPUs (AMD EPYC).", "r²SCAN+rVV10+SOC single point with density of states (16 atoms, 45 k-points, 360-point k-mesh for the density of states): 2.3 min on 16 vCPUs (AMD EPYC).", "Together these used 8.1 vCPU-hours."]}}